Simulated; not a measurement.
{"formula": "FrCuF3", "space_group": "P4/mbm", "property": "electric field gradients and quadrupole couplings", "method": {"name": "r²SCAN", "program": "dft", "known_error": "In our tests on 74 crystals, none a known magnet or with a U, 83 quadrupole couplings lay typically 10% from the measured ones, but small ones can be far off, and in four salts with nearly degenerate d orbitals Fe's Mössbauer splittings were mostly 1.6 to 3 times too large."}, "notes": ["The gradients are for atoms at rest. Vzz is the tensor's principal value of largest size. A coupling is the size of eQVzz/h, for the isotope's tabulated quadrupole moment Q (Stone, IAEA, INDC(NDS)-0833, 2021). A site's number counts its element's sites in the structure's order.", "We haven't compared a gradient at Fr with measurement, so the known error doesn't cover it.", "The gradients are those of the magnetic state, whose order, uneven filling of the orbitals or slight distortion can give a site a gradient or an asymmetry that the structure's symmetry forbids. Where it makes a site's atoms differ, the largest is given. An NQR line leaves out the hyperfine field of that order, which would split it.", "The values leave out spin–orbit coupling.", "The remaining notes are on the crystal's structure and ground state.", "Nearly all the compounds of Fr from which the hull is built are copies of like elements' compounds, so a missing competing phase is likelier than usual.", "r²SCAN can choose the wrong magnetic order, or give one to a crystal that really has none."], "caution": "The crystal's structure or ground state is in some doubt; see the notes after the results.", "structure": {"cell": {"a": 6.66, "c": 3.947}, "sites": [["Fr", "2a", 0, 0, 0], ["Cu", "2c", 0, 0.5, 0.5], ["F", "2d", 0, 0.5, 0], ["F", "4h", 0.1956, 0.6956, 0.5]], "relaxed_in": "r²SCAN", "starting_structure": "a guess, made by putting other elements into another crystal's structure, with its cell estimated from like compounds, by learned potentials and a fit to DFT's volumes"}, "values": {"sites": {"Fr": {"Vzz_1e21_V_per_m2": 6.99, "asymmetry": 0.0}, "Cu": {"Vzz_1e21_V_per_m2": -12.3, "asymmetry": 0.17, "Vzz_axis": "at right angles to c", "isotope": "63Cu", "quadrupole_coupling_size_MHz": 65.5, "highest_NQR_line_MHz": 32.9}, "F1": {"Vzz_1e21_V_per_m2": 16.0, "asymmetry": 0.22}, "F2": {"Vzz_1e21_V_per_m2": 12.0, "asymmetry": 0.2}}}, "ground_state": {"method": "r²SCAN", "program": "dft", "energy_above_hull_meV_per_atom": 10, "magnetic_order": "antiferromagnetic"}, "notes_on_the_results": {"notes": ["By Löwdin's projections, Cu's d orbitals hold 9.20 electrons, and dxy + dx²−y² − (dxz + dyz)/2 − dz² is −0.66, with z along the axis of Vzz. These counts move charge from anions to cations, so they compare only between sites with like neighbours, and to about 0.03 electron. A positive imbalance makes Vzz more positive, but uneven p orbitals, which aren't counted, often outweigh it.", "The remaining notes are on the crystal's structure and ground state.", "Without a U, the gap in r²SCAN of a compound with moments on an open d shell can be several times too narrow."]}, "run_times": {"this_property": ["r²SCAN single point with electric field gradients (20 atoms, 108 k-points, spin-polarised): 34 s on 16 vCPUs (Intel Xeon).", "r²SCAN single point (20 atoms, 108 k-points, spin-polarised): 30 s on 16 vCPUs (Intel Xeon).", "Together these used 17 vCPU-minutes."]}}